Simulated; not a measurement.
{"formula": "Fe2NbIn", "space_group": "P4/mmm", "property": "Bader charges", "method": {"name": "r²SCAN, with Bader's analysis of the density", "program": "our DFT code", "known_error": "In our tests on over 100 crystals, our DFT code's and VASP's mean charges of an element differed by 0.01 e in the median, and by about 0.3 e at most, in perchlorates, where our DFT code's match a calculation with all the electrons."}, "notes": ["A Bader charge is not an oxidation state: in a salt it's usually smaller, and in an alloy it also counts how the atoms share the space.", "Our own script averages the atoms' charges, and gives any maximum of the density on a bond between two like atoms of a non-metal or metalloid to those atoms.", "Electrons between the atoms, as in an electride, count as an atom's unless the density has a maximum there.", "The remaining notes are on the crystal's structure and ground state.", "r²SCAN puts the magnetic metals Cr, Fe and Co too low in energy beside many of their compounds, so one that has been made can seem unstable, most of all where that element is among its competing phases.", "r²SCAN can give a metal moments that are too large, or that the real one lacks, and can choose the wrong order."], "values": {"mean_charges_e": {"Fe": -0.29, "Nb": 0.72, "In": -0.15}, "mean_basin_volumes_Å3": {"Nb": 15.6, "Fe": 14.1, "In": 17.6}}, "structure": {"cell": {"a": 4.336, "c": 3.267}, "sites": [["Nb", "1a", 0, 0, 0], ["Fe", "2e", 0, 0.5, 0.5], ["In", "1c", 0.5, 0.5, 0]], "relaxed_in": "r²SCAN", "starting_structure": "a guess, made by putting other elements into a known structure and scaling its cell"}, "ground_state": {"method": "r²SCAN", "program": "our DFT code", "energy_above_hull_meV_per_atom": 148, "magnetic_order": "antiferromagnetic"}, "run_times": {"this_property": ["Our DFT code, r²SCAN single point with Bader charges (8 atoms, 720 k-points, spin-polarised): 41 s on 4 vCPUs (AMD EPYC)."]}}